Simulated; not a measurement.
{"formula": "TaCl5", "space_group": "C2/m", "property": "relaxed structure and ground state", "method": {"name": "PBE", "program": "dft", "in_general": "The crystal is relaxed with density functional theory in a plane-wave PAW code, using PBE, a GGA functional, with spin. DFT starts from a learned potential's guess (PET-MAD or PET-OMat) where that lies near the starting structure, and from the starting structure too where the guess goes far. A few collinear magnetic orders are tried wherever a moment survives, and the relaxation keeps the starting symmetry unless such an order lowers it. All this is at 0 K, for perfectly ordered crystals, without zero-point energy, spin–orbit coupling, a Hubbard U or long-range dispersion forces."}, "caution": "Some of these results are doubtful; see the notes after them.", "values": {"volume_Å3_per_atom": 36.05, "density_g_per_cm3": 2.75, "formation_energy_eV_per_atom": -1.41, "band_gap_eV": 2.87, "least_direct_gap_eV": 2.87, "magnetic_order": "none"}, "structure": {"cell": {"a": 20.495, "b": 19.064, "c": 6.644, "beta": 91.19}, "sites": [["Ta", "4g", 0, 0.1049, 0], ["Ta", "8j", 0.1665, 0.3951, 0.451], ["Cl", "4i", 0.0464, 0, 0.1991], ["Cl", "4i", 0.2869, 0, 0.7416], ["Cl", "4i", 0.3802, 0, 0.3568], ["Cl", "8j", 0.0509, 0.18, 0.2189], ["Cl", "8j", 0.0756, 0.406, 0.2387], ["Cl", "8j", 0.0912, 0.0939, 0.801], ["Cl", "8j", 0.1153, 0.3201, 0.6627], ["Cl", "8j", 0.2177, 0.32, 0.2395], ["Cl", "8j", 0.2426, 0.0938, 0.337]], "relaxed_in": "PBE", "starting_structure": "a measured one from the Crystallography Open Database", "before_relaxation": {"space_group": "C2/m", "cell": {"a": 18.278, "b": 17.766, "c": 5.85, "beta": 90.62}, "sites": [["Ta", "4g", 0, 0.1106, 0], ["Ta", "8j", 0.1667, 0.3893, 0.4772], ["Cl", "4i", 0.052, 0, 0.225], ["Cl", "4i", 0.2806, 0, 0.7446], ["Cl", "4i", 0.3858, 0, 0.3014], ["Cl", "8j", 0.056, 0.1915, 0.2408], ["Cl", "8j", 0.0651, 0.4019, 0.244], ["Cl", "8j", 0.1021, 0.0974, 0.7735], ["Cl", "8j", 0.1109, 0.3089, 0.7155], ["Cl", "8j", 0.2226, 0.3087, 0.2389], ["Cl", "8j", 0.2316, 0.0976, 0.2893]]}}, "measured": ["Measured at 193 K: a = 18.278 Å, b = 17.766 Å, c = 5.850 Å and β = 90.62° (Rabe and Müller, Zeitschrift für Kristallographie - New Crystal Structures 215, 1, 2000; COD 8101222). The relaxed volume is 36.6% larger. In the measured cell, the relaxed fractional coordinates put the farthest atom 0.38 Å from its measured place."], "notes_on_the_results": {"notes": ["Relaxed TaCl₅: space group C2/m, 36 atoms in the primitive cell, 36.05 Å³ per atom, 2.75 g/cm³", "Neighbours: Ta1 and Ta2 have 6 Cl at 2.28 to 2.57 Å [TaCl₆ octahedron, uneven bonds, angles 78 to 102°]. Cl1, Cl2 and Cl3 have 2 Ta at 2.57 Å (102° apart). Cl4, Cl5, Cl6, Cl7, Cl8 and Cl9 have 1 Ta at 2.28 to 2.32 Å. The shortest Ta–Ta distance is 4.00 Å.", "The strongest bonds, judged by their lengths, form separate Ta₂Cl₁₀ groups, and the shortest contact between those is Cl–Cl at 4.17 Å.", "DFT ends in this structure from a learned potential's guess, which lay near the starting structure.", "Formation energy: −1.410 eV per atom, from bcc Ta (space group Im-3m) and Cl₂ molecules.", "Magnetism: no moments survive from a start with parallel spins.", "Band gap (PBE): 2.87 eV, direct, at Γ. The conduction bands are as low at the zone-boundary point k = (1, 0, 0), to within 0.01 eV. Here k is in the reciprocal axes of the conventional cell."], "on_the_method": {"caveats": ["Its layers, chains or molecules are all but unbound in this functional, so its volume probably depends on where the relaxation stopped."]}}, "run_times": {"this_calculation": ["The learned potential PET-MAD, first guess at the structure, which DFT may not use (36 atoms): 17 s on 4 vCPUs (AMD EPYC).", "PBE single point (36 atoms, 12 k-points, spin-polarised): 8 s on 16 vCPUs (AMD EPYC).", "PBE relaxation, 3 runs (36 atoms): from 7 s (8 k-points, 2 steps) to 23 s (40 k-points, 2 steps) on 16 vCPUs (AMD EPYC), summing to 49 s.", "PBE single point with band energies, 2 runs (36 atoms, 8 k-points): 14 s (bands at 20 k-points) and 22 s (bands at 32 k-points) on 16 vCPUs (AMD EPYC).", "Together these used 26 vCPU-minutes."]}}